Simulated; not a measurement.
{"formula": "InSb", "space_group": "F-43m", "property": "a dopant's or impurity's charge states, levels and formation energy", "of": {"defect": "interstitial Al"}, "series": ["Guests between the atoms in InSb (F-43m)", "Al between the atoms in different crystals"], "results": {"r²SCAN+rVV10": {"method": {"name": "r²SCAN+rVV10 supercell at one k-point, searched from several starting structures in PBEsol, with more supplied afterwards, corrected for its size, and set against HSE06's band edges, with the energies of the states that are stable or nearly so from a larger supercell of 128 atoms at four k-points", "program": "VASP 6.6.1 for the supercells and the alignment of the band edges, and our DFT code for the host's permittivities, gap in HSE06 and competing phases, with our own scripts for the search, the relaxations and the size correction", "known_error": "As it's run here, against 10 measured levels of interstitials (all in Si or Ge), this method was 0.08 eV off on average, or 7% of the gap (18% at worst), where guessing mid-gap is 27% off. Any that it didn't find in the gap (2) count as at its edge. That passed our mark. For impurities of all sorts it missed our pass mark in Ge, since it lacked over a fifth of the levels and it often mistook the change from one guest to another: 29 levels were 24% of the gap off on average, and mostly too high. The tests of the method as it's run here weren't blind: the calculation, and our rules for which values count, were refined after results on those cases had been seen, though nothing was fitted to them. Formation energies were checked only for 8 interstitial 3d metals in Si, and were 0.43 eV (16%) from measured ones on average, and mostly too low.", "formation_energies": "They are VASP's, all lowered by 0.05 eV, which is our DFT code's difference from it on single points at a charge of +1, each with its own elements. That is because VASP's PAW files here are lighter."}, "values": {"host_band_gap_in_HSE06_eV": 0.36, "stable_charges": [1, 0], "transition_levels": [{"charges": "+1/0", "rests_on": "a hydrogen-like model with r²SCAN's band mass", "above_valence_band_eV": 0.36, "below_conduction_band_eV": 0.0, "kind": "shallow donor"}], "formation_energy_with_fermi_level_at_valence_band_top_eV": {"+1": 1.04, "0": 1.4}, "formation_energy_with_fermi_level_in_mid_gap_eV": 1.22, "growth_for_these_energies": {"favours_the_defect": "most", "chemical_potentials_from_elements_at_0_K_eV": {"Al": -0.07}, "in_equilibrium_with": ["elemental In", "solid AlSb from the Materials Project"]}}, "bader_charges": {"method": "Bader's partition of r²SCAN+rVV10's density in our DFT code, on VASP's structures and spins, in units of e. They are usually much smaller than formal charges.", "by_the_cell's_charge": {"+1": {"guest": 1.68, "nearest_neighbours": [{"element": "In", "count": 1, "mean_charge": 0.27, "in_the_perfect_crystal": 0.53}, {"element": "Sb", "count": 4, "mean_charge": -0.8, "in_the_perfect_crystal": -0.53}]}}}, "second_code": {"method": "Our DFT code repeated the stable states in r²SCAN+rVV10 as single points on VASP's structures and spins, with its own PAW files and its own energies of the elements. It then searched each for a lower electronic state, with the spin free and the atoms held. The structures, the band edges, any change in a larger supercell and any hydrogen-like estimate are taken from the first calculation, so those aren't checked.", "formation_energy_from_the_elements_in_mid_gap": {"VASP_eV": 1.2, "dft_eV": 1.15, "difference_as_percent": -4.1}, "search_by_charge": {"+1": "It found no state more than 0.05 eV lower."}}}, "HSE06": {"method": {"name": "HSE06 supercell at one k-point, with the atoms relaxed from where r²SCAN+rVV10 left them after a search in PBEsol, and from the structures that were supplied afterwards, and corrected for its size, with r²SCAN+rVV10's changes of energy in a larger supercell of 128 atoms at four k-points", "program": "Our DFT code, after the semilocal runs in VASP 6.6.1, with our own scripts for the search, the relaxations and the size correction", "known_error": "As it's run here, against 9 measured levels of interstitials (all in Si or Ge), this method was 0.13 eV off on average, or 12% of the gap (28% at worst), where guessing mid-gap is 26% off. Any that it didn't find in the gap (2) count as at its edge. That missed our pass mark, since it lacked over a fifth of the levels. It gave no value for 1 more. For impurities of all sorts it missed our pass mark in Ge, since it lacked over a fifth of the levels and it often mistook the change from one guest to another: 30 levels were 24% of the gap off on average, and mostly too high. The tests of the method as it's run here weren't blind: the calculation, and our rules for which values count, were refined after results on those cases had been seen, though nothing was fitted to them."}, "values": {"host_band_gap_eV": 0.36, "stable_charges": [1, 0], "transition_levels": [{"charges": "+1/0", "rests_on": "a hydrogen-like model with r²SCAN's band mass", "above_valence_band_eV": 0.36, "below_conduction_band_eV": 0.0, "kind": "shallow donor"}]}}, "DD-RSH-CAM": {"method": {"name": "DD-RSH-CAM supercell at one k-point, with the atoms relaxed from where r²SCAN+rVV10 left them after a search in PBEsol, and from the structures that were supplied afterwards, and corrected for its size, with r²SCAN+rVV10's changes of energy in a larger supercell of 128 atoms at four k-points", "program": "Our DFT code, after the semilocal runs in VASP 6.6.1, with our own scripts for the search, the relaxations and the size correction", "known_error": "As it's run here, against 9 measured levels of interstitials (all in Si or Ge), this method was 0.23 eV off on average, or 20% of the gap (54% at worst), and mostly too high, where guessing mid-gap is 26% off. Any that it didn't find in the gap (2) count as at its edge. That missed our pass mark, since it lacked over a fifth of the levels. It gave no value for 1 more. For impurities of all sorts it missed our pass mark in Ge, since it lacked over a fifth of the levels and it often mistook the change from one guest to another: 30 levels were 23% of the gap off on average, and mostly too high. The tests of the method as it's run here weren't blind: the calculation, and our rules for which values count, were refined after results on those cases had been seen, though nothing was fitted to them."}, "values": {"host_band_gap_eV": 0.44, "stable_charges": [1, 0], "transition_levels": [{"charges": "+1/0", "rests_on": "a hydrogen-like model with r²SCAN's band mass", "above_valence_band_eV": 0.44, "below_conduction_band_eV": 0.0, "kind": "shallow donor"}]}}}, "agreement": "The functionals r²SCAN+rVV10, HSE06 and DD-RSH-CAM agree that this defect can turn positive (a donor level), and that it is stable at a charge of +1 and 0. A level counts here however deep it is, and needn't dope the crystal. The one level that can be compared is (+1/0): r²SCAN+rVV10, HSE06 and DD-RSH-CAM make it shallow by the same hydrogen-like model, and differ by under 1% of the gap. These results aren't independent: they share the structures that were supplied, the hybrids otherwise start from r²SCAN+rVV10's structures and spins, or from each other's, and try no other charge, and r²SCAN+rVV10 takes HSE06's band edges.", "formation_energy_from_the_elements_in_mid_gap": {"about": "The guest comes from its element at 0 K, and any atom that it replaces returns to its own, so no compound limits their chemical potentials. The Fermi level is in the middle of HSE06's gap, and each method has its own lowest charge there. The elements have r²SCAN's structures and magnetic orders in each method, but for weak moments and moves worth under 0.05 eV, and any change that r²SCAN found in a larger supercell is added in each. Unless it's noted otherwise, the r²SCAN and rev-vdW-DF2 values are VASP's, shifted by our DFT code's difference from it on single points in r²SCAN. The HSE06 value comes from the same code and supercells as its levels, with no dispersion forces. The rev-vdW-DF2 value comes from single points in VASP on r²SCAN's structures and spins, at each charge within 0.5 eV of the lowest in r²SCAN. HSE06's and rev-vdW-DF2's formation energies haven't been checked against measurements.", "r²SCAN+rVV10": {"program": "VASP, shifted towards our DFT code", "charge": 1, "energy_eV": 1.15}, "HSE06": {"program": "our DFT code", "charge": 1, "energy_eV": 1.24, "by_charge_with_fermi_level_at_valence_band_top_eV": {"+1": 1.06}}, "rev-vdW-DF2": {"program": "VASP, shifted towards our DFT code", "charge": 1, "energy_eV": 0.81}, "agreement": {"on_the_sign": "they agree", "spread_eV": 0.43, "spread_as_percent_of_the_mean_size": 40}}, "explaining_quantities": {"about": "These are for the first supercell, and the charges that came out stable, except those whose energy is only an estimate. Each functional relaxes from the last one's structure, and stops once it's predicted to gain under 8 meV more (16 in r²SCAN, after its first step), so distances may be a few hundredths of an Å off its own minimum, or still the last one's. One k-point can split bonds that should be equal, by as much as 6% for a soft centre in a narrow gap, and so a splitting of that size doesn't show a real distortion. A guest's move off its site may be false too. Orbitals are Kohn–Sham ones at the supercell's one k-point, which misses the band edges, and count from that functional's own valence-band top with no correction for the cell's charge, so they aren't transition levels. The nearest atoms needn't all be bonded.", "host_band_edges_on_r²SCAN+rVV10's_structure_with_the_mean_potentials_aligned": {"r²SCAN+rVV10": {"valence_band_top_eV": 0.0, "conduction_band_bottom_eV": 0.11}, "HSE06": {"valence_band_top_eV": -0.2, "conduction_band_bottom_eV": 0.16}}, "host_static_permittivity_in_HSE06_principal_values": [16.0, 16.0, 16.0], "r²SCAN+rVV10": {"moments_and_shares": "within VASP's atomic spheres", "by_charge": {"+1": {"no_atom_moved_in_this_functional": true, "nearest_atoms_Å": {"Sb": [2.67, 2.77, 2.77, 2.77], "In": [2.9]}, "largest_move_of_a_host_atom_Å": 2.84, "the_cell's_moment_μB": 0, "highest_filled_orbital": {"eV": -0.15, "percent_on_the_guest": 0}, "lowest_empty_orbital": {"eV": 1.09, "percent_on_the_guest": 1}}}}, "HSE06": {"moments_and_shares": "Hirshfeld's and Voronoi's, in our DFT code", "by_charge": {"+1": {"no_atom_moved_in_this_functional": true, "nearest_atoms_Å": {"Sb": [2.67, 2.77, 2.77, 2.77], "In": [2.9]}, "largest_move_of_a_host_atom_Å": 2.84, "the_cell's_moment_μB": 0, "highest_filled_orbital": {"eV": -0.18, "percent_on_the_guest": 1}, "lowest_empty_orbital": {"eV": 1.42, "percent_on_the_guest": 2}}}}, "DD-RSH-CAM": {"moments_and_shares": "Hirshfeld's and Voronoi's, in our DFT code", "by_charge": {"+1": {"no_atom_moved_in_this_functional": true, "nearest_atoms_Å": {"Sb": [2.67, 2.77, 2.77, 2.77], "In": [2.9]}, "largest_move_of_a_host_atom_Å": 2.84, "the_cell's_moment_μB": 0, "highest_filled_orbital": {"eV": -0.17, "percent_on_the_guest": 2}, "lowest_empty_orbital": {"eV": 1.44, "percent_on_the_guest": 2}}}}}, "structure": {"host": {"relaxed_in": "r²SCAN+rVV10", "relaxed_by": "our DFT code", "cell": {"a": 6.521}, "sites": [["In", "4a", 0, 0, 0], ["Sb", "4c", 0.25, 0.25, 0.25]], "starting_structure": "a measured one from the Crystallography Open Database"}, "defect_in_r²SCAN+rVV10": {"supercell_vectors_Å": [[9.781, 0.0, -9.781], [0.0, 9.781, -9.781], [9.781, 9.781, 0.0]], "the_16_nearest_atoms_from_the_guest_by_charge_Å": {"+1": [["Sb", -1.56, -1.5, 1.56], ["Sb", 1.57, 1.63, 1.59], ["Sb", 1.62, -1.57, -1.61], ["Sb", -1.59, 1.64, -1.58], ["In", 1.67, 1.67, -1.69], ["In", 0.05, -3.14, 3.2], ["In", -3.2, -3.14, -0.05], ["In", -3.19, 0.13, 3.19], ["In", 0.01, -3.21, -3.29], ["In", 3.29, -3.21, 0.0], ["In", -3.24, 0.06, -3.28], ["In", 3.28, 0.05, 3.24], ["In", -3.25, 3.32, 0.0], ["In", 0.0, 3.32, 3.25], ["In", 3.38, 3.41, 0.13], ["In", 3.41, -0.1, -3.41]]}}}, "notes": {"on all the methods": ["Charges from +3 to −1 were calculated, in a supercell of 54 atoms whose images lie 13.8 Å apart. There, at one mean-value k-point, away from Γ, VASP relaxed 28 defect structures with PBEsol, and then, with r²SCAN+rVV10, the best at each charge that the defect held. A relaxation stops, often at its first step in the second functional, once it is predicted to gain under 4 meV more in the first or 8 meV in the second (16 after its first step), and that gain is counted. One that runs out of steps may have up to 50 meV left. The size correction (after Kumagai and Oba) uses a static permittivity of 16.0, from our DFT code's perturbation theory with HSE06. That permittivity may not be converged. Of the structures in PBEsol, 12 began from random places, at a charge of +1. Where PBEsol left other forms near the best there, the lowest few were relaxed in r²SCAN+rVV10 too. Last, three in PBEsol began from the best structure of a nearby charge. That stage found no clearly lower state that is counted. After all that, one more structure was supplied, since other runs of ours suggested a lower state or a further stable charge. At +1 there was one that we had reached by relaxations, at this charge or others, from a starting structure with the guest in a host atom's place and that atom beside it. That one was relaxed in r²SCAN+rVV10 in the first supercell and, if it was sound there, in the larger one, which decides. That lowered r²SCAN+rVV10's own state by 0.40 eV at +1. Each form that we had reached so was also tried in PBEsol at any nearby charge where it seemed promising, and only the best were supplied.", "At a charge of +1, it has 4 Sb at 2.67 to 2.77 Å and 1 In at 2.90 Å, and one In atom has moved 2.8 Å away from it.", "But for what was supplied, only its likeliest places and some random ones were calculated, so a lower one may have been missed.", "A guest that takes a host atom's site, and leaves that atom between the others, can count as this defect too, but the search often misses such forms. The values aren't compared with those of the two as separate defects, which may cost less.", "At a charge of +1 it has in effect taken one In's site in the first supercell, so the atom without a site is the host's.", "With so narrow a gap in r²SCAN the bands are far from parabolic, so the band mass is rough, and so is a shallow level's depth.", "Only the nearest neighbours are listed, so longer bonds may be left out.", "Every value leaves out spin–orbit coupling.", "The host was relaxed with its symmetry kept. On a coarser k-mesh that both codes took, VASP's gap with the supercell's PAW files differs from our DFT code's in HSE06 by +0.021 eV (+5.8%), and in DD-RSH-CAM by +0.098 eV (+22.5%). The conduction-band bottom is set by our DFT code's gap, so depths below it from VASP's cells would change by as much against VASP's own.", "DD-RSH-CAM's share of exact exchange comes from the electronic permittivity in HSE06, since r²SCAN nearly closes the gap, and wasn't made self-consistent. Fitted to the screening in the random-phase approximation on r²SCAN's bands, its inverse range is 1.12 Å⁻¹.", "Spin–orbit coupling closes the host's gap in r²SCAN, or nearly does, and may invert its bands, so that gap's change may understate how far the edges move.", "The search can still miss a lower structure. In 91 settled defects of a random sample, twelve further random starting structures at each charge that they held lowered the least energy at some Fermi level by over 0.1 eV in 11, in r²SCAN's first supercell. The median of those falls was 0.4 eV (17% of the gap), and the largest 1.9 eV. Counting unstable charges too, 27 of 424 states fell by over 0.1 eV. This record's values include no such further random structures.", "To scale any error here, 0.1 eV is 28% of this crystal's gap in HSE06. The tests and other runs of ours that the methods' notes cite mostly used earlier builds of the programs."], "on r²SCAN+rVV10": ["Aligned by the mean electrostatic potential, HSE06's valence-band top lies 0.20 eV below r²SCAN+rVV10's, and its conduction-band bottom 0.05 eV above r²SCAN+rVV10's, whose gap is 0.11 eV with the supercell's settings. Spin–orbit coupling is left out, and may narrow that gap by up to a few tenths of an eV. Unless it is said below, a deep level stays put while those edges move, so its depth changes by that edge's shift.", "With r²SCAN+rVV10, VASP also relaxed the states that are stable or nearly so in a larger supercell, of 128 atoms whose images lie 18.4 Å apart, and corrected them likewise. That changed their energies by +0.01 eV at +1. In that cell they and the perfect crystal were last relaxed with four k-points in place of one, which by itself changed their energies by up to 0.02 eV. The results include those changes, while the structures are the first cell's. Any other charge takes the change of the nearest one that was repeated. Counting from the valence-band top, the first cell alone gave (+1/0) shallow, under 0.01 eV from the conduction-band bottom by a hydrogen-like model.", "The level (+1/0) is shallow: no deeper state of its electron was found by a search that began in PBEsol, and a hydrogen-like model with a calculated band mass of 0.045 free-electron masses binds it by under 0.01 eV.", "From its element at 0 K, whatever else that would form, it costs 0.07 eV less.", "With the Fermi level at the valence-band top, the formation energy is 4.16 eV at a charge of −1. By these runs that charge is never stable, and in a larger cell the defect may not keep it.", "The chemical potentials rest on energies at 0 K in r²SCAN+rVV10, by our DFT code, of the elements, the host and any competing phases, each relaxed within its symmetry and searched for lower magnetic states in small cells. Those phases were picked from lists of known and predicted crystals by earlier calculations and learned potentials' estimates, so one may have been missed. Unmeasured cells that seem to be only the host with a little of the guest weren't counted."], "on HSE06": ["Our DFT code then relaxed the perfect cell and five of the defect's structures in HSE06, on the same lattice but without dispersion forces. The perfect cell's atoms hardly moved. The valence-band top is the perfect cell's highest level, moved by HSE06's step from its k-point to the true top, and the gap of 0.4 eV is HSE06's by our DFT code. Spin–orbit coupling is left out, and may narrow that gap by up to a few tenths of an eV.", "At each structure's end our DFT code searched for a lower electronic state, with the net spin free. The atoms were held in that search, so it can miss a state that is lower only once they have moved. For the states that count it found none more than 0.03 eV lower.", "Last, this hybrid relaxed the defect straight from each supplied structure. At +1 that gave the state that counts, whose gain on relaxing is from there.", "With r²SCAN+rVV10, VASP also relaxed the states that are stable or nearly so in a larger supercell, of 128 atoms whose images lie 18.4 Å apart, and corrected them likewise. That changed their energies by +0.01 eV at +1. In that cell they and the perfect crystal were last relaxed with four k-points in place of one, which by itself changed their energies by up to 0.02 eV. HSE06 wasn't run in that cell, and its energies at those charges are given the same changes. Any other charge takes the change of the nearest one that was repeated.", "As the Fermi level rises through the gap, the defect's charge goes from +1 to 0. (+1/0) is shallow: no deeper state of its electron was found, and a hydrogen-like model with a calculated band mass of 0.045 free-electron masses binds it by under 0.01 eV. No negative state was found to be stable in the gap.", "Counting from the valence-band top, the study from r²SCAN+rVV10's energies, in the same gap, has (+1/0) shallow, under 0.01 eV from the conduction-band bottom by a hydrogen-like model.", "The defect's own relaxation in HSE06 gained 0.00 eV at +1, 0.00 eV at 0 and 0.01 eV at −1.", "A shallow level's depth isn't the hybrid's own, since the model takes the mass and permittivity that the study in r²SCAN used."], "on DD-RSH-CAM": ["Our DFT code then relaxed the perfect cell and five of the defect's structures in DD-RSH-CAM, on the same lattice but without dispersion forces. The perfect cell's atoms hardly moved. The valence-band top is the perfect cell's highest level, moved by DD-RSH-CAM's step from its k-point to the true top, and the gap of 0.4 eV is DD-RSH-CAM's by our DFT code. Spin–orbit coupling is left out, and may narrow that gap by up to a few tenths of an eV. DD-RSH-CAM's share of exact exchange falls from 100% at short range to 7% at long range, which is the inverse of the crystal's electronic permittivity, and is half way between at 0.4 Å.", "At each structure's end our DFT code searched for a lower electronic state, with the net spin free. The atoms were held in that search, so it can miss a state that is lower only once they have moved. For the states that count it found none more than 0.03 eV lower.", "Last, this hybrid relaxed the defect straight from each supplied structure. At +1 that gave the state that counts, whose gain on relaxing is from there.", "With r²SCAN+rVV10, VASP also relaxed the states that are stable or nearly so in a larger supercell, of 128 atoms whose images lie 18.4 Å apart, and corrected them likewise. That changed their energies by +0.01 eV at +1. In that cell they and the perfect crystal were last relaxed with four k-points in place of one, which by itself changed their energies by up to 0.02 eV. DD-RSH-CAM wasn't run in that cell, and its energies at those charges are given the same changes. Any other charge takes the change of the nearest one that was repeated.", "As the Fermi level rises through the gap, the defect's charge goes from +1 to 0. (+1/0) is shallow: no deeper state of its electron was found, and a hydrogen-like model with a calculated band mass of 0.045 free-electron masses binds it by under 0.01 eV. No negative state was found to be stable in the gap.", "Counting from the valence-band top, the study from r²SCAN+rVV10's energies, in HSE06's gap of 0.4 eV, has (+1/0) shallow, under 0.01 eV from the conduction-band bottom by a hydrogen-like model.", "The defect's own relaxation in DD-RSH-CAM gained 0.00 eV at +1, 0.00 eV at 0 and 0.00 eV at −1.", "A shallow level's depth isn't the hybrid's own, since the model takes the mass and permittivity that the study in r²SCAN used."]}, "run_times": ["HSE06 single point, with a search for lower states, in our DFT code (54 atoms): 195 s on 8 vCPUs (AMD EPYC).", "HSE06 relaxation, with a search for lower states, in our DFT code, 5 runs (54 to 55 atoms): 96 to 1,759 s each on 8 vCPUs (AMD EPYC, Intel Xeon).", "HSE06 band edges of the host in our DFT code (2 atoms): 6 s on 16 vCPUs (AMD EPYC).", "DD-RSH-CAM single point, with a search for lower states, in our DFT code (54 atoms): 255 s on 8 vCPUs (AMD EPYC).", "DD-RSH-CAM relaxation, with a search for lower states, in our DFT code, 5 runs (54 to 55 atoms): 141 to 514 s each on 8 vCPUs (AMD EPYC, Intel Xeon).", "DD-RSH-CAM band edges of the host in our DFT code (2 atoms): 6 s on 16 vCPUs (AMD EPYC).", "HSE06 relaxation, with a search for lower states, in our DFT code (55 atoms): 13 s on one H100.", "DD-RSH-CAM relaxation, with a search for lower states, in our DFT code (55 atoms): 17 s on one H100.", "HSE06 single point of a reference in our DFT code (1 atoms): 11 s on 8 vCPUs (AMD EPYC).", "r²SCAN+rVV10 single point, with a search for lower states, in our DFT code, 2 runs (54 to 55 atoms): 46 to 85 s each on 8 vCPUs (AMD EPYC, AMD EPYC 9755).", "r²SCAN+rVV10 single point of a reference in our DFT code (1 atoms): 4 s on 8 vCPUs (AMD EPYC)."]}